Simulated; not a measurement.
{"formula": "Zr4C2Te", "space_group": "R-3m", "property": "electric field gradients and quadrupole couplings", "method": {"name": "r²SCAN", "program": "dft", "known_error": "In our tests on 74 crystals, none a known magnet or with a U, 83 quadrupole couplings lay typically 10% from the measured ones, but small ones can be far off, and in four salts with nearly degenerate d orbitals Fe's Mössbauer splittings were mostly 1.6 to 3 times too large."}, "notes": ["The gradients are for atoms at rest. Vzz is the tensor's principal value of largest size. A coupling is the size of eQVzz/h, for the isotope's tabulated quadrupole moment Q (Stone, IAEA, INDC(NDS)-0833, 2021). A site's number counts its element's sites in the structure's order.", "Spin–orbit coupling is left out, which can move the gradients at and beside Te. In our tests it moved some heavy elements' by next to nothing, and Bi's in Bi₂Se₃ by over half.", "The gradients are those of the magnetic state, whose order, uneven filling of the orbitals or slight distortion can give a site a gradient or an asymmetry that the structure's symmetry forbids. Where it makes a site's atoms differ, the largest is given. An NQR line leaves out the hyperfine field of that order, which would split it."], "caution": "Some of these results are doubtful; see the notes after them.", "values": {"sites": {"Zr1": {"Vzz_1e21_V_per_m2": 0.44, "asymmetry": 0.0, "Vzz_axis": "along c", "isotope": "91Zr", "quadrupole_coupling_size_MHz": 1.89, "highest_NQR_line_MHz": 0.567}, "Zr2": {"Vzz_1e21_V_per_m2": 3.63, "asymmetry": 0.0, "Vzz_axis": "along c", "isotope": "91Zr", "quadrupole_coupling_size_MHz": 15.5, "highest_NQR_line_MHz": 4.64}, "C": {"Vzz_1e21_V_per_m2": 0.09, "asymmetry": 0.0}, "Te": {"Vzz_1e21_V_per_m2": 11.7, "asymmetry": 0.0}}}, "structure": {"cell": {"a": 3.464, "c": 36.342}, "sites": [["Zr", "6c", 0, 0, 0.1277], ["Zr", "6c", 0, 0, 0.2724], ["C", "6c", 0, 0, 0.4263], ["Te", "3a", 0, 0, 0]], "relaxed_in": "r²SCAN", "starting_structure": "a guess, made by putting other elements into a known structure and scaling its cell"}, "ground_state": {"method": "r²SCAN", "program": "dft", "energy_above_hull_meV_per_atom": 104, "magnetic_order": "ferromagnetic", "kind_of_order_is_decided_in_this_method": false}, "notes_on_the_results": {"notes": ["At C and Te, a coarser mesh of k-points may change the gradient by up to a quarter, or by 0.04 × 10²¹ V/m² where it is small.", "The remaining notes are on the crystal's structure and ground state.", "The magnetic order is undecided, since a rougher run with opposed spins, which are slight within the atomic spheres, ended near or below parallel spins and wasn't followed up. DFT often gives a metal weak moments that the real one lacks, so this one's may not be real."]}, "run_times": {"this_property": ["r²SCAN single point with electric field gradients, 2 runs (7 atoms, spin-polarised): 26 s (1,600 k-points) and 41 s (3,456 k-points) on 16 vCPUs (AMD EPYC)."]}}